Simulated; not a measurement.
{"formula": "HfS2", "space_group": "R-3m", "property": "Seebeck coefficient against doping and temperature", "of": {"carriers": "holes"}, "method": {"name": "Boltzmann equation at a constant relaxation time, on HSE06's bands with spin–orbit coupling, as our own script fitted them to its levels and r²SCAN's", "program": "The DFT code and BoltzTraP2 26.3.1", "known_error": "In our only tests with gaps over 1 eV in r²SCAN, on three oxides and TiCoSb, whose gaps reach 2.2 eV, it fell short of all 14 measured coefficients, typically by a third. Our checks add no k-points between the lines that a note describes, so a value can occasionally be off by several times what they show, above all where many bands cross near an edge, as in a supercell."}, "notes": ["Each mass is that of one parabolic band with as many holes and the same conductivity or Seebeck coefficient.", "The values without an axis are for grains of all orientations side by side.", "While one sign of carrier conducts, the coefficient depends on how the relaxation time changes with energy, and not on its length. The second set of values has scattering in proportion to the density of states, which in doped crystals missed measurements by more, nearly always falling short, and sometimes had the wrong sign.", "The highest power factor is sought among the dopings of 10¹⁷ to 10²¹ per cm³ that give the coefficient the carriers' own sign, and leave the Fermi level within 0.5 eV of the gap.", "Doping only moves the Fermi level in the static crystal's bands, which is crude at 10²¹ per cm³. Phonon drag and polarons are left out, and whether the crystal can be so doped or so heated isn't calculated.", "The remaining notes are on the crystal's structure and ground state.", "The gap in r²SCAN+rVV10 is typically 20 to 30% too narrow, by our tests."], "values": {"net_doping_per_cm3": [1e+18, 1e+19, 1e+20, 1e+21], "seebeck_coefficient_microvolt_per_K": {"300 K": [603, 404, 207, 51], "600 K": [670, 472, 275, 97], "900 K": [714, 516, 318, 134]}, "seebeck_coefficient_with_scattering_by_density_of_states_microvolt_per_K": {"300 K": [595, 396, 196, 30], "600 K": [647, 449, 250, 64], "900 K": [681, 482, 284, 94]}, "seebeck_coefficient_by_axis_microvolt_per_K": {"a": {"300 K": [657, 458, 256, 68], "600 K": [717, 519, 318, 123], "900 K": [756, 558, 359, 162]}, "c": {"300 K": [584, 386, 187, 31], "600 K": [641, 443, 245, 64], "900 K": [676, 478, 280, 91]}}, "conductivity_over_relaxation_time_1e18_per_ohm_m_s": {"300 K": [0.03, 0.3, 3.0, 31], "600 K": [0.031, 0.31, 3.1, 30], "900 K": [0.03, 0.3, 3.0, 29]}, "conductivity_over_relaxation_time_by_axis_1e18_per_ohm_m_s": {"a": {"300 K": [0.011, 0.12, 1.3, 25], "600 K": [0.018, 0.18, 1.9, 26], "900 K": [0.022, 0.22, 2.2, 26]}, "c": {"300 K": [0.066, 0.66, 6.4, 43], "600 K": [0.056, 0.56, 5.5, 40], "900 K": [0.047, 0.47, 4.6, 35]}}, "undoped_seebeck_coefficient_microvolt_per_K": {"900 K": -219}, "undoped_seebeck_coefficient_with_scattering_by_density_of_states_microvolt_per_K": {"900 K": -219}, "undoped_seebeck_coefficient_by_axis_microvolt_per_K": {"a": {"900 K": -573}, "c": {"900 K": 858}}, "undoped_conductivity_over_relaxation_time_1e18_per_ohm_m_s": {"900 K": 0.00027}, "undoped_conductivity_over_relaxation_time_by_axis_1e18_per_ohm_m_s": {"a": {"900 K": 0.0003}, "c": {"900 K": 0.0002}}, "undoped_carriers_of_each_sign_per_cm3": {"900 K": 3600000000000000.0}, "fermi_level_below_the_valence_band_top_eV": {"300 K": [-0.13, -0.07, 0.0, 0.17], "600 K": [-0.29, -0.17, -0.05, 0.15], "900 K": [-0.48, -0.3, -0.11, 0.13]}, "conductivity_mass_in_electron_masses": {"300 K": [0.95, 0.95, 0.93, 0.91], "600 K": [0.92, 0.92, 0.92, 0.93], "900 K": [0.93, 0.93, 0.93, 0.96]}, "seebeck_mass_in_electron_masses": {"300 K": [2.3, 2.3, 2.2, 1.7], "600 K": [2.0, 2.0, 1.9, 1.7], "900 K": [1.8, 1.8, 1.8, 1.7]}, "highest_power_factor_over_relaxation_time_1e10_W_per_m_K2_s": {"300 K": 14, "600 K": 32, "900 K": 53}, "doping_at_that_power_factor_per_cm3": {"300 K": 2e+20, "600 K": 4e+20, "900 K": 8e+20}, "seebeck_coefficient_at_that_power_factor_microvolt_per_K": {"300 K": 159, "600 K": 152, "900 K": 153}, "gap_of_these_bands_eV": 1.8}, "structure": {"cell": {"a": 3.632, "c": 35.655}, "sites": [["Hf", "6c", 0, 0, 0.0824], ["S", "6c", 0, 0, 0.2106], ["S", "6c", 0, 0, 0.3755]], "relaxed_in": "r²SCAN+rVV10", "starting_structure": "a calculated one from the Alexandria database"}, "ground_state": {"method": "r²SCAN+rVV10", "program": "dft", "energy_above_hull_meV_per_atom": 0, "magnetic_order": "none"}, "notes_on_the_results": {"notes": ["The bands are r²SCAN's, corrected by a fit to HSE06's own levels at 56 k-points. Near the edges the fit misses a point that is left out of it by about 6 meV, on average.", "The bands have a gap of 1.80 eV, against a gap of 1.31 eV in r²SCAN with spin–orbit coupling.", "Within 0.3 eV of their top, the valence bands have maxima at Γ (one valley), at Γ (one valley, 0.03 eV lower), at the zone-boundary point k = (0, 0, 1.5) (one valley, 0.09 eV lower), at Γ (one valley, 0.22 eV lower) and further off at other points. Here k is in the reciprocal axes of the conventional cell. Valleys with a barrier of under 15 meV between them count as one. Where two bands cross, the interpolation can make the crossing look like a valley.", "The sums count the calculated bands' states within 1.2 eV of the band edges, with BoltzTraP2's limit on the Fermi function's argument (fd._FD_XMAX) set to 60. For the second set, our script finds the mean squared velocity at each energy in bins of 0.005 meV, on up to eight randomly shifted k-meshes.", "BoltzTraP2 interpolated the bands from 1,110 k-points that symmetry leaves distinct, and misses further points near the edges by about 1 meV. The crystal's lattice planes lie up to 11.9 Å apart, so each k-point near a band edge was put on a line of 16 across the zone, at right angles to those planes. As a check, the sums were repeated with lines of half as many, and with a Fourier series that is smoother from one line to the next, each time with other random shifts. That changes the given tables of Seebeck coefficients and conductivities by 1% or less, with a coefficient's size taken as at least 86 μV/K and at most 500.", "The undoped values hang on the gap, and the coefficient above all on the assumption that electrons and holes have the same relaxation time. At 900 K they hold only for a perfect crystal, since a real one's defects can outnumber so few carriers. At 300 and 600 K so few carriers cross the gap that they aren't given."]}, "run_times": {"this_property": ["r²SCAN single point, 2 runs (6 atoms): 6 s (100 k-points) and 9 s (338 k-points) on 4 vCPUs (AMD EPYC).", "r²SCAN single point with band energies, 3 runs (6 atoms, 100 k-points): from 6 s (bands at 39 k-points) to 9 s (bands at 61 k-points) on 4 vCPUs (AMD EPYC), summing to 22 s.", "r²SCAN+SOC single point with band energies, 9 runs (6 atoms, 100 k-points): from 8 s (bands at 40 k-points) to 31 s (bands at 162 k-points) on 16 vCPUs, summing to 2.2 min.", "r²SCAN+SOC single point with band energies, 2 runs (6 atoms, 100 k-points): 13 s (bands at 9 k-points) and 16 s (bands at 8 k-points) on 4 vCPUs (AMD EPYC).", "Gaussian-process model of a hybrid's correction to the bands, 4 runs: 1 to 2 s each on 4 vCPUs (Intel Xeon), summing to 5 s.", "HSE06+SOC single point with band energies, 3 runs (6 atoms, 49 k-points, light settings): from 53 s to 61 s (both of those: bands at 15 k-points) on 16 vCPUs (AMD EPYC), summing to 2.8 min.", "BoltzTraP2, band interpolation and Boltzmann transport, 3 runs (6 atoms, 10 bands): from 31 s (566 irreducible k-points) to 50 s (1,110 irreducible k-points) on 4 vCPUs (AMD EPYC), summing to 2.2 min.", "BoltzTraP2, band interpolation and search for valleys (6 atoms, 10 bands, 303 irreducible k-points): 4 s on 4 vCPUs (AMD EPYC).", "Together these used 95 vCPU-minutes."]}}